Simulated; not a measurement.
{"formula": "CuBeGaSe3", "space_group": "Cm", "property": "point defect", "of": {"defect": "Ga vacancy"}, "method": {"name": "HSE06 supercell at one k-point, with the atoms held where r²SCAN left them after a search in PBEsol, and corrected for its size", "program": "VASP 6.6.1, with our DFT code for the band gap and the permittivities, and pydefect 0.10.1 for the correction", "known_error": "This sort of defect wasn't checked systematically, but donors' levels deeper than 0.1 eV were 0.3 eV from measured ones on average, and anion vacancies' 0.5 eV; it binds localised holes less deeply than our study in r²SCAN, by up to 2 eV in the widest gaps."}, "notes": ["Charges from +1 to −3 were calculated, in a supercell of 54 atoms whose images lie 11.5 Å apart. There, at one mean-value k-point, away from Γ, VASP relaxed 26 defect structures with PBEsol, and then, with r²SCAN, the best at each charge that the defect held. A relaxation stops, often at its first step in the second functional, once it is predicted to gain under 4 meV more in the first or 8 meV in the second, and that gain is counted. One that runs out of steps may have up to 50 meV left. The size correction (after Kumagai and Oba) uses a static permittivity of 9.7 to 10.3 by axis.", "At a charge of −1 or above, the vacancy's holes can bond the anions around it in many ways. So further starting structures brought those anions together, or moved one towards the empty site. The most promising new structures, if any, were also relaxed in r²SCAN, and count where it finds them clearly lower. A still lower one isn't ruled out.", "The remaining notes are on the crystal's structure and ground state.", "r²SCAN puts Cu's and Ag's filled d levels too high, so such a compound's gap is typically 0.6 to 1.1 eV too narrow, and can close."], "caution": "Some of these results are doubtful; see the notes after them.", "values": {"host_band_gap_eV": 1.79, "stable_charges": null, "transition_levels": [{"charges": "0/-1", "above_valence_band_eV": null, "below_conduction_band_eV": null}, {"charges": "-1/-2", "above_valence_band_eV": null, "below_conduction_band_eV": null}, {"charges": "-2/-3", "above_valence_band_eV": 1.19, "below_conduction_band_eV": 0.6}]}, "structure": {"cell": {"a": 12.736, "b": 3.841, "c": 5.482, "beta": 115.42}, "sites": [["Cu", "2a", 0, 0, 0], ["Be", "2a", 0.3395, 0, 0.3417], ["Ga", "2a", 0.6694, 0, 0.6829], ["Se", "2a", 0.1771, 0, 0.4139], ["Se", "2a", 0.4933, 0, 0.7338], ["Se", "2a", 0.8373, 0, 0.1153]], "relaxed_in": "r²SCAN", "starting_structure": "a calculated one, made by putting other elements into a structure from the Materials Project or the Crystallography Open Database and relaxing it with the learned potential PET-OMat"}, "ground_state": {"method": "r²SCAN", "program": "our DFT code", "energy_above_hull_meV_per_atom": 27, "magnetic_order": "none"}, "notes_on_the_results": {"notes": ["VASP then ran HSE06 on three of the defect's structures and on the perfect cell, with the atoms held. Those are the states that were stable in r²SCAN or might become so, and the hybrid hasn't tested any other charge. The valence-band top is the perfect cell's highest level, moved by r²SCAN's step from its k-point to the true top, and the gap of 1.8 eV is HSE06's by our DFT code.", "As the Fermi level rises through the gap, the defect's charge seems to go from 0 to −1, then −2, then −3. (0/−1) isn't settled: at a charge of 0, a further hole may well be held like the one before it, but this method can't show by how much. (−1/−2) isn't settled: at a charge of −1, a further hole may well be held like the one before it, but this method can't show by how much. (−2/−3) lies 1.19 eV above the valence-band top and 0.60 eV below the conduction-band bottom. It isn't known whether the defect can turn positive.", "Counting from the valence-band top, the study from r²SCAN's energies, in the same gap, has (0/−1) not settled; (−1/−2) not settled; (−2/−3) at 1.24 eV. That study's energy at a charge of −2 isn't plain r²SCAN's, whose self-interaction tends to spread a carrier. The trapped hole's energy is taken from its orbital, as calculated in the same structure without that carrier. Not all of that study's levels are settled.", "At a charge of −3, its 4 nearest Se (at first 2.38 to 2.45 Å away) move about 0.15 Å inwards. At a charge of −2, with one unpaired electron and 63% of the atoms' spin on one Se and two Cu, its 4 nearest Se (at first 2.38 to 2.45 Å away) move about 0.15 Å inwards.", "With self-interaction taken out, the study in r²SCAN traps a hole 1.24 eV from the valence-band top, at a charge of −2. Methods can differ by half an eV or more on such a carrier, even on one structure.", "The study in r²SCAN has these doubts, which the hybrid hasn't tested. With the Fermi level at the conduction-band bottom, Be on Ga's site and a distant vacancy of Be together cost 1.5 eV less, so there this vacancy may turn into such a pair. With the Fermi level at the conduction-band bottom, Cu on Ga's site and a distant vacancy of Cu together cost 1.3 eV less, so there this vacancy may turn into such a pair."]}, "run_times": {"this_property": ["Our DFT code, r²SCAN single point (6 atoms, 72 k-points): 5 s on 4 vCPUs (AMD EPYC 9R45).", "Our DFT code, HSE06 single point with band energies (6 atoms, 135 k-points, bands at 4 k-points): 91 s on 16 vCPUs (AMD EPYC).", "Our DFT code, r²SCAN single point with band energies (6 atoms, 144 k-points, bands at 4 k-points): 9 s on 4 vCPUs (AMD EPYC).", "Our DFT code, r²SCAN DFPT Γ-point phonons, permittivity and Born charges with their ground state (6 atoms, 192 k-points, 1,296-point k-mesh for the density and further k-points of its own for the field's response): 2.0 min on 16 vCPUs (AMD EPYC).", "pydefect, finite-size charge corrections, 36 runs: 1 to 2 s each on 4 vCPUs (AMD EPYC), summing to 71 s.", "Its runs, timed or not, include those on the perfect crystal, and the semilocal search for the defect's structures."]}}